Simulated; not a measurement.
{"formula": "NaCuZrS3", "space_group": "Cmcm", "property": "point defect", "of": {"defect": "Zr on Cu's site"}, "method": {"name": "HSE06 supercell at one k-point, with the atoms held where r²SCAN left them after a search in PBEsol, and corrected for its size", "program": "VASP 6.6.1, with our DFT code for the band gap and the permittivities, and pydefect 0.10.1 for the correction"}, "notes": ["Charges from +3 to +1 were calculated, in a supercell of 60 atoms whose images lie 9.8 Å apart. There, at one mean-value k-point, away from Γ, VASP relaxed ten defect structures with PBEsol, and then, with r²SCAN, the best at each charge that the defect held. A relaxation stops, often at its first step in the second functional, once it is predicted to gain under 4 meV more in the first or 8 meV in the second, and that gain is counted. One that runs out of steps may have up to 50 meV left. The size correction (after Kumagai and Oba) uses a static permittivity of 10 to 69 by axis.", "VASP then ran HSE06 on four of the defect's structures and on the perfect cell, with the atoms held. Those are the states that were stable in r²SCAN or might become so, with any other spin that lay lowest in PBEsol but that neither of the two could hold, and the hybrid hasn't tested any other charge. The valence-band top is the perfect cell's highest level, moved by r²SCAN's step from its k-point to the true top, and the gap of 1.4 eV is HSE06's by our DFT code.", "Where Zr has a partly filled d or f shell, its levels are less sure, since its structures and spins come from semilocal functionals, and a hybrid too can misplace such a shell.", "Each charge's spin was chosen at a k-point that splits degenerate levels, and in PBEsol unless another came close there, so a higher one may be the true one. Only the nearest neighbours are listed, so longer bonds may be left out.", "The remaining notes are on the crystal's structure and ground state.", "r²SCAN puts Cu's and Ag's filled d levels too high, so such a compound's gap is typically 0.6 to 1.1 eV too narrow, and can close."], "caution": "Some of these results are doubtful; see the notes after them.", "structure": {"cell": {"a": 3.704, "b": 12.969, "c": 9.782}, "sites": [["Na", "4c", 0, 0.2501, 0.25], ["Cu", "4c", 0, 0.5302, 0.25], ["Zr", "4a", 0, 0, 0], ["S", "4c", 0, 0.9229, 0.25], ["S", "8f", 0, 0.3693, 0.5604]], "relaxed_in": "r²SCAN", "starting_structure": "a calculated one from the Materials Project"}, "values": {"host_band_gap_eV": 1.4, "stable_charges": [3, 2, 1, 0], "further_charges_may_be_stable": true, "transition_levels": [{"charges": "+3/+2", "above_valence_band_eV": 1.0, "below_conduction_band_eV": 0.41}, {"charges": "+2/+1", "above_valence_band_eV": 1.18, "below_conduction_band_eV": 0.23}, {"charges": "+1/0", "above_valence_band_eV": null, "below_conduction_band_eV": null}]}, "ground_state": {"method": "r²SCAN", "program": "our DFT code", "energy_above_hull_meV_per_atom": 0, "magnetic_order": "none"}, "notes_on_the_results": {"notes": ["As the Fermi level rises through the gap, the defect's charge goes from +3 to +2, then +1, then 0. (+3/+2) lies 1.00 eV above the valence-band top and 0.41 eV below the conduction-band bottom. (+2/+1) lies 1.18 eV above the valence-band top and 0.23 eV below the conduction-band bottom. (+1/0) isn't settled: at a charge of 0, its electron might trap itself in so polar a crystal, and no distortion that would trap it was calculated. It isn't known whether the defect can turn negative.", "Counting from the valence-band top, the study from r²SCAN's energies, in the same gap, has (+3/+2) at 0.87 eV; (+2/+1) unsettled at 1.26 eV; (+1/0) not settled. That study's energy at a charge of +2 isn't plain r²SCAN's, whose self-interaction tends to spread a carrier. The trapped electron's energy is taken from its orbital, as calculated in the same structure without that carrier. Not all of that study's levels are settled.", "At a charge of +3, it has 4 S at 2.39 Å, where Cu had 4 S at 2.27 to 2.32 Å. At a charge of +2, with one unpaired electron and 38% of the atoms' spin on one Zr, it has 4 S at 2.42 Å, where Cu had 4 S at 2.27 to 2.32 Å. At a charge of +1, it has 4 S at 2.43 to 2.48 Å, where Cu had 4 S at 2.27 to 2.32 Å, and lies 0.3 Å off the site.", "With self-interaction taken out, the study in r²SCAN traps an electron 0.53 eV from the conduction-band bottom, at a charge of +2. Methods can differ by half an eV or more on such a carrier, even on one structure.", "The charge +2 is stable by only 0.09 eV, which is within this method's error, so it may not be stable at all."], "on_the_method": {"known_error": "This sort of defect wasn't checked systematically, but donors' levels deeper than 0.1 eV were 0.3 eV from measured ones on average, and anion vacancies' 0.5 eV."}}, "run_times": {"this_property": ["Our DFT code, r²SCAN single point (12 atoms, 48 k-points): 5 s on 4 vCPUs (AMD EPYC).", "Our DFT code, HSE06 single point with band energies (12 atoms, 96 k-points, bands at 1 k-point): 95 s on 16 vCPUs (AMD EPYC).", "Our DFT code, r²SCAN single point with band energies (12 atoms, 96 k-points, bands at 4 k-points): 12 s on 4 vCPUs (AMD EPYC).", "Our DFT code, r²SCAN DFPT Γ-point phonons, permittivity and Born charges with their ground state (12 atoms, 120 k-points, 675-point k-mesh for the density and further k-points of its own for the field's response): 2.2 min on 16 vCPUs (AMD EPYC).", "pydefect, finite-size charge corrections, 23 runs: 2 to 11 s each on 4 vCPUs, summing to 82 s.", "Its runs, timed or not, include those on the perfect crystal, and the semilocal search for the defect's structures."]}}